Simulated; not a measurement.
{"material": "amorphous SiO₂/largely crystalline HfO₂ with an oxide layer of 75% Yb and 25% Be", "family": "dipole layers between amorphous silica and largely crystalline hafnia", "design": {"dopant": "Be", "codopant": "Yb", "share": 75}, "added_cations_1e14_per_cm2": {"Be": 1.81, "Yb": 5.44}, "method": "Learned potentials made this structure. NEP89 quenched the two films, and PET-MAD relaxed them, and then, with every mass set to 25 u, melted the middle of the stack at 5000 K, held it at 3200 K for 4.5 ps, cooled it to 1400 K in 9 ps and then to 100 K, and relaxed it. r²SCAN in VASP at 420 eV (PAW, Γ point, dipole correction) then relaxed it for up to 12 steps, towards 0.12 eV/Å. Atoms tagged 0 stayed where the potentials put them, and those tagged 2 moved as one body. A threshold shift is the vacuum step of a blank, which is the same stack with a layer of HfO₂, less this stack's. The learned potential is poor for open 4f shells, so it melted Lu in place of Yb, and only the DFT relaxation tells the two apart. There Yb is trivalent, with its 4f electrons held in the core, so their levels are left out of the gap. Our DFT code has no PAW file of Eu, Gd or Yb with 4f in the core, so VASP calculated these cells. The undoped ones are our DFT code's.", "check_against_measurements": "This method missed its check: for six elements, differences between mean shifts were 0.32 V off, where 0.25 was allowed and predicting no change gives 0.44. That supports a large change's direction, and not its size. The other quantities are unchecked. No measured shift was compared for Be. No measured shift was compared for Yb.", "limits": "There is no silicon channel, gate metal or fixed charge, and the layer was put at the interface by hand. The potentials have no explicit long-range electrostatics. PET-MAD's energies favour large dipoles more than r²SCAN's do, so it probably exaggerates differences between layers. The slab's free faces can set its gap. The melt's height is fixed by an assumed volume for each oxide, which the added thickness mostly repeats.", "note": "This is one small glass. Its step scatters from glass to glass by 0.6 to 1.2 V, depending on the layer, so only the mean of many is a prediction. A state's shares are of its weight inside VASP's PAW spheres, and another division would give other shares.", "zero_of_the_shifts": "The blank only adds HfO₂ to HfO₂, which should shift nothing, yet its vacuum step lies 0.26 ± 0.05 V from that of the stack with no layer, for an unknown cause. So the zero of these shifts is unsure by about that much, and those from the blank were mostly more negative than the measured ones.", "threshold_shift_of_all_cells_V": {"mean": -0.31, "standard_error": 0.082, "cells": 125, "mean_from_the_stack_with_no_layer": -0.051}, "r2SCAN": {"vacuum_step_hafnia_less_silica_eV": -1.018, "slab_gap_eV": 3.602, "highest_filled_state_shares": {"Si": 0.0, "O": 0.86, "Hf": 0.05, "Yb": 0.08, "Be": 0.01}, "lowest_empty_state_shares": {"Si": 0.0, "O": 0.15, "Hf": 0.83, "Yb": 0.03, "Be": 0.0}, "threshold_shift_V": 0.056, "largest_force_left_eV_per_angstrom": 0.072, "dopants": {"Be": {"effective_coordination_number": 3.4, "oxygen_bond_angstrom": 1.592, "share_of_its_oxygens_on_Si": 0.71, "share_of_its_oxygens_on_Hf": 0.43}, "Yb": {"effective_coordination_number": 5.09, "oxygen_bond_angstrom": 2.203, "share_of_its_oxygens_on_Si": 0.62, "share_of_its_oxygens_on_Hf": 0.46}}, "Si_O_Si_bridges": 39, "oxygens_on_one_Si": 18, "O_O_bonds": 0}, "structure_from_the_learned_potentials": {"cell_angstrom": [10.5, 10.5, 29.0], "elements": "Si O Si O O Si Si O Si O O O O Si O Si O O O O Si O Si O O Si Si Si O O O O Si O O Si O O O Si O O O Si O Si O O O O O O O Si Si O O O O O O O Si Si Si O Si O O Si O O Hf Hf Hf Hf Hf O O O Hf Hf O Hf Hf O O O O O O Hf O O O O O O Hf Hf O Hf O O O O O O Hf O O O Hf O Hf O Hf Hf O O O O O Hf O Hf O O O O O Hf Hf O Hf Hf O O O O O O O O O O O O Yb O O Be Be O Yb O O Yb Yb Yb O Yb O", "tags": "1111001010010000000001011110000101010010101000101011001100011111111100112221222221112211211212121111121211121212221211212212121212211221211121221111111111111111111", "positions_angstrom": [[6.89, 4.705, 9.265], [3.318, 3.629, 11.678], [7.78, 8.509, 14.498], [7.786, 9.09, 12.968], [0.617, 8.298, 5.927], [5.634, 7.336, 8.607], [6.348, 2.987, 14.051], [6.863, 6.361, 9.057], [7.192, 5.559, 15.383], [8.092, 10.269, 8.003], [0.619, 5.64, 6.062], [4.897, 7.979, 9.91], [3.835, 1.949, 5.436], [0.667, 4.243, 6.892], [4.625, 6.351, 7.781], [8.202, 0.136, 6.408], [4.425, 3.103, 7.678], [7.179, 9.641, 5.596], [0.771, 4.534, 8.491], [8.822, 2.155, 8.637], [4.677, 1.736, 8.516], [5.412, 4.369, 9.872], [8.435, 2.931, 7.27], [4.148, 9.906, 11.647], [4.904, 3.218, 14.765], [3.615, 8.582, 10.72], [3.894, 3.945, 10.2], [1.352, 7.004, 6.522], [7.817, 1.752, 6.285], [5.42, 7.312, 5.435], [9.778, 3.491, 6.57], [1.369, 1.012, 10.022], [3.579, 0.453, 6.079], [6.807, 1.521, 14.649], [2.006, 3.444, 6.46], [3.362, 9.97, 13.246], [9.753, 10.49, 5.928], [1.272, 7.04, 8.156], [0.532, 7.603, 12.901], [5.799, 8.831, 6.001], [4.39, 9.086, 14.04], [2.869, 7.014, 5.974], [3.923, 2.249, 9.869], [7.788, 0.97, 9.051], [6.238, 1.427, 8.84], [0.658, 9.84, 6.424], [7.798, 3.958, 10.434], [2.009, 0.063, 5.87], [0.928, 6.244, 10.641], [0.725, 9.852, 8.033], [7.856, 1.148, 10.707], [0.385, 6.218, 18.184], [3.978, 0.544, 7.657], [3.627, 3.347, 6.282], [1.564, 6.692, 12.119], [10.081, 0.642, 13.811], [5.976, 8.555, 7.594], [4.214, 4.76, 5.683], [7.401, 4.099, 7.793], [2.492, 9.159, 9.745], [1.908, 5.39, 12.955], [10.362, 9.429, 10.507], [7.846, 2.663, 11.449], [1.497, 5.784, 9.227], [10.285, 2.222, 13.463], [2.984, 7.492, 11.727], [1.053, 9.994, 9.606], [9.132, 2.726, 12.41], [4.566, 9.791, 5.518], [4.319, 6.324, 6.178], [6.489, 2.634, 12.42], [2.969, 5.07, 9.495], [6.961, 4.421, 22.033], [9.548, 2.668, 23.132], [4.298, 9.67, 23.125], [0.914, 3.968, 16.118], [9.55, 9.668, 23.129], [8.401, 0.921, 23.557], [5.552, 6.169, 21.549], [2.83, 6.17, 21.744], [1.714, 4.421, 22.036], [2.474, 6.048, 18.952], [4.347, 0.926, 16.266], [8.014, 9.902, 19.087], [9.547, 6.167, 23.131], [5.592, 4.424, 23.508], [5.885, 5.348, 16.318], [6.551, 4.281, 19.859], [0.342, 7.923, 23.498], [6.659, 8.195, 19.933], [9.631, 0.701, 19.373], [1.714, 7.921, 22.028], [4.436, 5.294, 18.52], [8.4, 4.421, 23.56], [8.5, 5.498, 16.329], [0.341, 4.416, 23.506], [4.035, 2.873, 18.157], [10.164, 3.34, 17.606], [4.176, 4.241, 16.69], [4.726, 9.384, 19.556], [4.308, 0.903, 19.604], [6.963, 7.916, 22.03], [9.422, 4.252, 19.785], [2.827, 2.673, 21.748], [6.951, 0.936, 19.971], [7.863, 6.199, 18.772], [10.229, 2.825, 14.949], [0.303, 2.663, 21.55], [3.036, 1.074, 17.873], [8.082, 6.167, 21.738], [9.408, 8.449, 19.425], [5.548, 2.679, 21.548], [6.964, 0.921, 22.03], [2.827, 9.671, 21.736], [0.808, 9.594, 19.129], [5.59, 0.922, 23.497], [6.406, 0.62, 16.535], [5.897, 6.26, 19.449], [8.401, 7.914, 23.557], [6.02, 9.812, 18.066], [8.077, 2.672, 21.743], [3.151, 7.924, 23.555], [8.307, 0.109, 17.176], [4.298, 2.672, 23.134], [1.506, 7.788, 19.914], [1.712, 0.92, 22.03], [2.909, 9.646, 18.47], [3.151, 0.919, 23.556], [0.536, 5.633, 15.314], [0.3, 9.672, 21.544], [5.592, 7.921, 23.501], [5.613, 2.438, 19.422], [0.149, 2.462, 19.394], [3.15, 4.424, 23.565], [4.299, 6.171, 23.134], [9.684, 6.336, 19.708], [5.55, 9.666, 21.541], [4.139, 7.466, 19.5], [6.688, 2.426, 17.64], [1.771, 4.466, 19.901], [0.307, 6.166, 21.551], [1.62, 1.041, 19.89], [0.341, 0.916, 23.504], [8.074, 9.668, 21.748], [9.272, 8.705, 15.093], [2.706, 2.946, 15.755], [1.105, 1.177, 17.417], [2.489, 5.224, 17.045], [6.026, 10.338, 13.319], [7.262, 6.976, 14.595], [7.24, 4.302, 14.322], [2.086, 4.009, 12.563], [3.835, 1.968, 14.999], [6.71, 9.524, 15.21], [10.131, 0.217, 16.075], [0.386, 9.068, 17.231], [1.22, 2.677, 12.766], [10.104, 9.361, 12.534], [10.125, 7.089, 16.335], [2.587, 1.481, 11.562], [3.851, 1.057, 13.574], [8.158, 4.147, 18.026], [1.841, 10.128, 12.816]]}, "structure_after_r2SCAN": {"cell_angstrom": [10.5, 10.5, 29.0], "elements": "Si O Si O O Si Si O Si O O O O Si O Si O O O O Si O Si O O Si Si Si O O O O Si O O Si O O O Si O O O Si O Si O O O O O O O Si Si O O O O O O O Si Si Si O Si O O Si O O Hf Hf Hf Hf Hf O O O Hf Hf O Hf Hf O O O O O O Hf O O O O O O Hf Hf O Hf O O O O O O Hf O O O Hf O Hf O Hf Hf O O O O O Hf O Hf O O O O O Hf Hf O Hf Hf O O O O O O O O O O O O Yb O O Be Be O Yb O O Yb Yb Yb O Yb O", "tags": "1111001010010000000001011110000101010010101000101011001100011111111100112221222221112211211212121111121211121212221211212212121212211221211121221111111111111111111", "positions_angstrom": [[6.917, 4.72, 9.255], [3.446, 3.616, 11.685], [7.929, 8.617, 14.38], [7.936, 9.2, 12.844], [0.617, 8.298, 5.927], [5.634, 7.336, 8.607], [6.515, 3.111, 13.962], [6.863, 6.361, 9.057], [7.414, 5.673, 15.226], [8.092, 10.269, 8.003], [0.619, 5.64, 6.062], [4.95, 7.996, 9.918], [3.835, 1.949, 5.436], [0.667, 4.243, 6.892], [4.625, 6.351, 7.781], [8.202, 0.136, 6.408], [4.425, 3.103, 7.678], [7.179, 9.641, 5.596], [0.771, 4.534, 8.491], [8.822, 2.155, 8.637], [4.677, 1.736, 8.516], [5.451, 4.348, 9.851], [8.435, 2.931, 7.27], [4.175, 10.008, 11.542], [5.078, 3.335, 14.673], [3.667, 8.64, 10.684], [3.938, 3.944, 10.188], [1.352, 7.004, 6.522], [7.817, 1.752, 6.285], [5.42, 7.312, 5.435], [9.778, 3.491, 6.57], [1.411, 0.955, 10.084], [3.579, 0.453, 6.079], [7.025, 1.672, 14.569], [2.006, 3.444, 6.46], [3.56, 10.024, 13.217], [9.753, 10.49, 5.928], [1.272, 7.04, 8.156], [0.637, 7.567, 12.969], [5.799, 8.831, 6.001], [4.692, 9.17, 13.89], [2.869, 7.014, 5.974], [3.921, 2.245, 9.855], [7.788, 0.97, 9.051], [6.238, 1.427, 8.84], [0.658, 9.84, 6.424], [7.866, 4.001, 10.396], [2.009, 0.063, 5.87], [1.001, 6.254, 10.663], [0.725, 9.852, 8.033], [7.89, 1.165, 10.705], [0.623, 6.362, 17.988], [3.978, 0.544, 7.657], [3.627, 3.347, 6.282], [1.675, 6.711, 12.125], [10.171, 0.716, 13.67], [5.976, 8.555, 7.594], [4.214, 4.76, 5.683], [7.401, 4.099, 7.793], [2.57, 9.144, 9.642], [2.151, 5.425, 12.906], [10.488, 9.308, 10.515], [7.933, 2.708, 11.397], [1.512, 5.781, 9.23], [10.378, 2.301, 13.393], [3.037, 7.584, 11.716], [1.117, 9.952, 9.592], [9.217, 2.815, 12.356], [4.566, 9.791, 5.518], [4.319, 6.324, 6.178], [6.569, 2.668, 12.349], [2.982, 5.044, 9.489], [7.246, 4.577, 21.828], [9.834, 2.824, 22.926], [4.583, 9.826, 22.919], [1.14, 3.991, 16.029], [9.836, 9.823, 22.924], [8.687, 1.077, 23.352], [5.837, 6.324, 21.343], [3.116, 6.326, 21.539], [2.0, 4.577, 21.83], [2.727, 6.215, 18.757], [4.61, 1.037, 16.181], [8.261, 10.0, 18.955], [9.833, 6.322, 22.926], [5.878, 4.579, 23.302], [6.179, 5.391, 16.238], [6.79, 4.439, 19.649], [0.627, 8.079, 23.292], [6.937, 8.33, 19.758], [9.89, 0.785, 19.245], [2.0, 8.077, 21.822], [4.667, 5.474, 18.322], [8.686, 4.577, 23.354], [8.758, 5.637, 16.115], [0.626, 4.572, 23.3], [4.282, 3.031, 18.04], [10.358, 3.437, 17.48], [4.407, 4.36, 16.568], [4.957, 9.536, 19.382], [4.578, 1.045, 19.419], [7.249, 8.072, 21.824], [9.662, 4.407, 19.614], [3.113, 2.829, 21.542], [7.223, 1.087, 19.783], [8.123, 6.351, 18.58], [10.39, 2.827, 14.913], [0.588, 2.819, 21.344], [3.255, 1.247, 17.757], [8.368, 6.322, 21.532], [9.68, 8.576, 19.237], [5.834, 2.835, 21.343], [7.25, 1.076, 21.824], [3.113, 9.827, 21.531], [1.057, 9.725, 18.915], [5.876, 1.078, 23.291], [6.648, 0.742, 16.435], [6.153, 6.414, 19.245], [8.687, 8.069, 23.352], [6.282, 9.922, 17.929], [8.362, 2.828, 21.538], [3.436, 8.08, 23.349], [8.556, 0.23, 17.058], [4.584, 2.828, 22.929], [1.785, 7.948, 19.716], [1.997, 1.076, 21.825], [3.156, 9.811, 18.3], [3.436, 1.075, 23.35], [0.765, 5.594, 15.15], [0.585, 9.828, 21.338], [5.877, 8.077, 23.295], [5.875, 2.578, 19.25], [0.34, 2.547, 19.243], [3.436, 4.58, 23.359], [4.585, 6.327, 22.928], [9.935, 6.464, 19.52], [5.836, 9.822, 21.336], [4.412, 7.621, 19.323], [6.934, 2.559, 17.482], [2.059, 4.657, 19.723], [0.592, 6.322, 21.345], [1.89, 1.227, 19.701], [0.627, 1.072, 23.298], [8.359, 9.824, 21.542], [9.442, 8.782, 14.94], [2.914, 2.956, 15.708], [1.301, 1.255, 17.303], [2.702, 5.293, 16.891], [6.261, 10.527, 13.192], [7.372, 7.102, 14.461], [7.412, 4.439, 14.134], [2.235, 4.035, 12.553], [4.049, 2.039, 14.938], [6.927, 9.684, 15.094], [10.346, 0.323, 15.933], [0.643, 9.167, 17.026], [1.309, 2.752, 12.709], [10.272, 9.36, 12.547], [10.438, 7.159, 16.086], [2.664, 1.499, 11.571], [4.012, 1.127, 13.516], [8.378, 4.312, 17.837], [1.995, 10.112, 12.937]]}, "run_times": ["melt and quench of 2 cells with the learned potential PET-MAD, 64 runs (163 atoms): 3,358 to 9,322 s each on 4 vCPUs (AMD EPYC).", "r²SCAN relaxation in VASP, 128 runs (163 atoms): 1,114 to 22,033 s each on 16 vCPUs (AMD EPYC, Intel Xeon).", "HSE06 single point in VASP, 4 runs (163 atoms): 1,211 to 2,397 s each on 16 vCPUs (AMD EPYC, Intel Xeon)."]}